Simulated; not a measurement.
{"formula": "KUSbO6", "space_group": "Ima2", "property": "electric field gradients and quadrupole couplings", "method": {"name": "r²SCAN", "program": "dft", "known_error": "In our tests on 74 crystals, 83 quadrupole couplings of various elements lay typically 10% from the measured ones, and within 25% four times in five, though small ones can be far off."}, "notes": ["The gradients are for atoms at rest. Vzz is the tensor's principal value of largest size. A coupling is the size of eQVzz/h, for the isotope's tabulated quadrupole moment Q (Stone, IAEA, INDC(NDS)-0833, 2021). A site's number counts its element's sites in the structure's order. The gradients are calculated with harder PAW data than usual, which can change the gradients at elements other than U by about a tenth.", "Spin–orbit coupling is left out, which can move the gradients at and beside U and Sb. In our tests it moved some heavy elements' by next to nothing, and Bi's in Bi₂Se₃ by over half.", "The remaining notes are on the crystal's structure and ground state.", "Where empty 5f levels set the gap, that in r²SCAN can be far narrower than a hybrid functional's, and we haven't tested it against measurement.", "With spin–orbit coupling a gap in r²SCAN is usually too narrow, so it needn't be nearer the real one than the gap without."], "values": {"sites": {"K": {"Vzz_1e21_V_per_m2": 2.92, "asymmetry": 0.11, "isotope": "39K", "quadrupole_coupling_size_MHz": 4.26, "highest_NQR_line_MHz": 2.14}, "U": {"Vzz_1e21_V_per_m2": -28.0, "asymmetry": 0.04, "Vzz_axis": "at 56° to its shortest bond (to O)"}, "Sb": {"Vzz_1e21_V_per_m2": -2.94, "asymmetry": 0.44, "isotope": "121Sb", "quadrupole_coupling_size_MHz": 38.6, "highest_NQR_line_MHz": 11.2}, "O1": {"Vzz_1e21_V_per_m2": 11.5, "asymmetry": 0.62, "isotope": "17O", "quadrupole_coupling_size_MHz": 7.14, "highest_NQR_line_MHz": 2.01}, "O2": {"Vzz_1e21_V_per_m2": 2.36, "asymmetry": 0.1, "isotope": "17O", "quadrupole_coupling_size_MHz": 1.46, "highest_NQR_line_MHz": 0.437}, "O3": {"Vzz_1e21_V_per_m2": 8.06, "asymmetry": 0.16, "isotope": "17O", "quadrupole_coupling_size_MHz": 4.99, "highest_NQR_line_MHz": 1.49}, "O4": {"Vzz_1e21_V_per_m2": 7.83, "asymmetry": 0.14, "isotope": "17O", "quadrupole_coupling_size_MHz": 4.85, "highest_NQR_line_MHz": 1.45}}}, "structure": {"cell": {"a": 7.385, "b": 10.704, "c": 7.938}, "sites": [["K", "4b", 0.25, 0.1929, 0], ["U", "4b", 0.25, 0.7482, 0.1077], ["Sb", "4a", 0, 0, 0.3553], ["O", "4b", 0.25, 0.0661, 0.3489], ["O", "4b", 0.25, 0.6855, 0.358], ["O", "8c", 0.051, 0.6262, 0.0317], ["O", "8c", 0.0541, 0.6245, 0.676]], "relaxed_in": "r²SCAN", "starting_structure": "a guess, made by putting other elements into another crystal's structure, and relaxing or resizing it with learned potentials"}, "ground_state": {"method": "r²SCAN", "program": "dft", "energy_above_hull_meV_per_atom": 12, "magnetic_order": "none"}, "notes_on_the_results": {"notes": ["Among the atoms of U, Vzz lies along 2 different directions."]}, "run_times": {"this_property": ["r²SCAN single point with electric field gradients (18 atoms, 5×5×5 k-mesh, 800 eV cutoff): 3.0 min on 4 vCPUs (Intel Xeon)."]}}